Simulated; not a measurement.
{"formula": "ScPaV2O8", "space_group": "I-4", "property": "orbital make-up of the electronic states", "method": {"name": "r²SCAN, with Löwdin's projections of the states", "program": "our DFT code", "known_error": "In our tests on 61 crystals, our DFT code and VASP agreed within 0.05 eV on a centre and 1 point on a share nine times in ten, but another choice of orbitals often changes a share by 10 to 60% of itself, and typically moves a centre by 0.1 eV, or by 0.3 for an early metal's d and 0.7 for a metal's p."}, "notes": ["Our DFT code projects the states on free atoms' orbitals, made orthogonal by Löwdin's method, and our own script averages over energy, so counts and shares are approximate.", "A shell's centre is the mean energy of the middle 80% of its filled states, over all its element's atoms, and its marks are the means around their 10% and 90% points. Its count includes its share of the bonds, so a formally empty shell has one too.", "What a shell has below the lowest energy that is counted, as in the 2s bands of N, O and F, is left out, so its count can be short.", "Energies are from the valence-band top, and states are counted down to −12 eV. A shell may have gaps between its marks, so its centre is a mean and needn't be a level. Weight in a distant band can pull a mark far out, and the centre too.", "In reality the 5f states of Pa are much changed by spin–orbit coupling and by correlation, which are left out, so their figures are only a rough guide.", "The shares of the highest filled and the lowest empty state are means over any states that are degenerate with them. Those within 0.3 eV can differ, since a flatter band nearby can outweigh that state.", "The rest of the states lies in shells that aren't named, such as most elements' outer s, or in no orbital, as between the atoms. Most metals' empty p shells aren't projected on, so their neighbours' counts and shares take in part of that weight.", "The d shells of Sc and Pa are wide enough to take in part of the neighbours' states, so their weight in the filled states can be too high.", "The remaining notes are on the crystal's structure and ground state.", "Few compounds of Pa have been made, so a missing competing phase is likelier than usual.", "r²SCAN can choose the wrong magnetic order, or give one to a crystal that really has none."], "caution": "The crystal's structure or ground state is in some doubt; see the notes after the results.", "values": {"filled_shells": {"Sc 3d": {"electrons_per_atom": 1.1, "centre_eV": -5.19, "lower_mark_eV": -6.8, "upper_mark_eV": -3.0}, "Pa 6d": {"electrons_per_atom": 1.5, "centre_eV": -6.16, "lower_mark_eV": -7.0, "upper_mark_eV": -3.8}, "Pa 5f": {"electrons_per_atom": 1.4, "centre_eV": -4.47, "lower_mark_eV": -6.1, "upper_mark_eV": -1.5}, "V 3d": {"electrons_per_atom": 3.0, "centre_eV": -4.45, "lower_mark_eV": -6.7, "upper_mark_eV": -0.3}, "O 2p": {"electrons_per_atom": 4.8, "centre_eV": -4.82, "lower_mark_eV": -6.7, "upper_mark_eV": -3.0}}, "shares_within_0.3_eV_of_the_valence_band_top_percent": {"V 3d": 66, "O 2p": 20, "Pa 5f": 8, "Sc 3d": 2, "Pa 6d": 1, "the rest": 2}, "shares_within_0.3_eV_of_the_conduction_band_bottom_percent": {"V 3d": 63, "Pa 5f": 17, "O 2p": 14, "Sc 3d": 3, "Pa 6d": 2, "the rest": 2}, "shares_of_the_highest_filled_state_percent": {"V 3d": 61, "O 2p": 29, "Pa 5f": 6, "Sc 3d": 2, "the rest": 1}, "shares_of_the_lowest_empty_state_percent": {"V 3d": 72, "O 2p": 11, "Pa 5f": 6, "Pa 6d": 5, "Sc 3d": 5, "the rest": 1}, "other_spins_edge_below_the_valence_band_top_eV": 2.43, "other_spins_edge_above_the_conduction_band_bottom_eV": 0.59, "top_and_bottom_have_opposite_spins": false}, "structure": {"cell": {"a": 5.013, "c": 10.702}, "sites": [["Sc", "2a", 0, 0, 0], ["Pa", "2c", 0, 0.5, 0.25], ["V", "2b", 0, 0, 0.5], ["V", "2d", 0, 0.5, 0.75], ["O", "8g", 0.1668, 0.2355, 0.8332], ["O", "8g", 0.1777, 0.7394, 0.4186]], "relaxed_in": "r²SCAN", "starting_structure": "a calculated one from the Alexandria database"}, "ground_state": {"method": "r²SCAN", "program": "our DFT code", "energy_above_hull_meV_per_atom": 64, "magnetic_order": "ferromagnetic"}, "notes_on_the_results": {"notes": ["The remaining notes are on the crystal's structure and ground state.", "Without a U, the gap in r²SCAN of a compound with moments on an open d shell can be several times too narrow."]}, "run_times": {"this_property": ["Our DFT code, r²SCAN single point with density of states (12 atoms, 7×7×7 k-mesh, 12×12×12 k-mesh for the density of states, spin-polarised): 58 s on 16 vCPUs (Intel Xeon)."]}}